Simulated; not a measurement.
{"defect": "a vacancy of Ga", "place": "0.8 Å into the GaAs from interface 1, the upper cation-terminated (001) face of GaAs under Al₂O₃", "stack": "Al₂O₃ on Ga-terminated GaAs(001)", "series": ["the Ga vacancy in a stack of Al₂O₃ on Ga-terminated GaAs(001), by its depth at interface 1, the upper cation-terminated (001) face of GaAs under Al₂O₃"], "model": "The clean cell has 257 atoms and is 11.3 × 11.3 Å in the plane. It repeats 18 Å of GaAs and 13 Å of amorphous Al₂O₃, with no vacuum. The cell is a periodic stack of 18 Å of GaAs(001), at its own r²SCAN lattice in the plane, and 13 Å of amorphous Al₂O₃, of about 3.2 g/cm³. The channel's two faces have 31 Ga–O and 2 Ga–H bonds. The film has just enough oxygen to close every shell. The learned potentials NEP89 and PET-MAD melted the film and cooled it over about 140 ps, with restraints that kept the faces' chosen bonds, the layers and a small dipole, and kept it from crystallising. It was chosen from several such quenches for a clean gap and a weak field in the channel, in r²SCAN. r²SCAN made and undid 24 defects in it, to let it settle, and relaxed its atoms and its period. A real interface has many local structures, and this is only one model.", "method": "Plane-wave PAW DFT in our DFT code, with waves that fade out about a cutoff of 510 eV and end at 561, the one k-point (¼, ¼, ¼) and 0.01 eV of Gaussian smearing. The meta-GGA r²SCAN and the screened hybrid HSE06 each relaxed all the atoms, at a fixed lattice. The learned potential PET-MAD, which knows no charge, relaxed 76 starts near this site and proposed 34 forms. Rough neutral single points, and then the relaxed states' orbitals, suggested which charges could be stable with the Fermi level between about -1.6 and 2.7 eV on HSE06's scale below. No charge past ±4 was tried, nor past ±2 in a cell that differs from the clean one only by an O atom or an added H. r²SCAN relaxed the likeliest forms, and some that were built by rule, with the charge +4, +3, +2, +1, 0, −1, −2 or −3. In each charge that it held, it also relaxed any new form among the lowest two that another learned potential found from those forms and 32 or more distortions. That search had two rounds, whose starts and forms are counted together, repeats included. The second had more and other distortions, and handed up to twice as many forms to r²SCAN. HSE06 relaxed the lowest of them and further starts, with the charge +1, 0, −1, −2 or −3. Each charge's lowest state was then solved again, in every functional, with a free spin and a search for lower electronic states. A charge counts only if it stays at the defect. Its periodic images are removed by this study's own solution of Komsa and Pasquarello's model, with a Gaussian charge and a fitted dipole between layers of calculated permittivity, lined up at the far atoms. As a check, HSE06 relaxed each state again in a cell of twice the area, without that search. A layer's band edges are calculated apart, in the same functional on a k-mesh, and lined up by the potential at its inner atoms. They are the bulk material's, and lack a thin layer's confinement, though a monolayer's are those of the lone sheet. A crystal's have r²SCAN's shift from spin–orbit coupling, which nothing else has, and a glass's lie in the tails of its bands. No energy has vibrations or temperature.", "known_errors": "Against 10 measured levels of dangling bonds at Si and SiC under SiO₂, HSE06 was 0.58 eV off on average (28% of the gap). That failed our check, as it did no better between like cases than predicting no change. On Si its +1/0 levels were on average 0.31 eV too low (28%), and its 0/−1 levels 0.13 eV too high (12%). On SiC those of a C adatom over a second-layer C, which may not be the measured centre, were 2.01 eV too high (62%). Against 46 measured levels of main-group defects in bulk crystals, placed in the middle of such stacks' channels, HSE06 gave a value for 43, and was 0.13 eV off on average (7% of the gap). That missed our marks, but beat predicting no change between like cases. Against 24 measured levels of transition metals placed likewise, HSE06 was 0.18 eV off on average (13% of the gap). That passed our check. Against 9 measured levels in insulators, which are less surely assigned, HSE06 gave a value for 7, and was 0.54 eV off on average (8% of the insulator's calculated gap), mostly too low. That missed our marks, but beat predicting no change between like cases. Against 36 measured valence offsets at insulators, HSE06 was 0.73 eV off on average (36% of their size), mostly too low. That missed our marks, but beat predicting no change between like cases. HSE06's isotropic hyperfine couplings were a median of 22% from 9 measured ones. That missed our marks, but beat predicting no change between like cases. This stack's HSE06 barrier for holes from GaAs into amorphous Al₂O₃, as a mean over its interfaces, is 0.04 eV (1%) under the median of 3 laboratories' measurements, which span 0.7 eV. This stack's HSE06 barrier for electrons from the valence edge of GaAs into amorphous Al₂O₃, as a mean over its interfaces, is 0.83 eV (24%) under the median of 2 laboratories' measurements. A 4×4 k-mesh moved r²SCAN's formation energies of seven defects by up to 0.03 eV (about 1%) in a stack on Si that is 12 Å wide, and a Si vacancy's by 0.18 eV (about 5%) in one of 11 Å. The search for forms had one round unless the method says two, and it can miss a lower one, above all in a glass. After one round, a harder search put some charge over 0.1 eV lower in r²SCAN in 18 of 70 random defects, by 0.55 eV on average (19% of those formation energies) and up to 1.3. After two, a third round did so in 8 of 50 others, by 0.47 eV on average (23% of those formation energies) and up to 1.0. A state with fewer than two unpaired electrons had our DFT code's light search for lower electronic states, and its standard one lowered none of 180 such states. In 139 defects, VASP's r²SCAN levels on the same structures differed by 0.02 eV on average (0.8% of the first layer's HSE06 gap).", "notes": ["In HSE06 these atoms have left their sites in the clean stack, by up to 1.5 Å: in charge +1, As91. The energies and levels of such a charge include that rearrangement.", "In charge 0 the atoms ended in different forms in HSE06 and r²SCAN, so part of their difference is one of structure.", "A cell of twice the area moves HSE06's energy of charge +1 by +0.24 eV, so the values aren't converged to better than that.", "At a level outside the gap of GaAs, one of the two charges would in time give its carrier to those bands. It stays at the defect here, since this thin cell's gap is wider or its own atoms hold it."], "conventions": "Edges, levels and orbitals count from each functional's own valence edge of GaAs, where that layer comes nearest to the defect. A formation energy has the Fermi level there, and exchanges atoms with α-Ga. A solid element has its r²SCAN structure, a dense k-mesh, and no spin unless it's Cr, Mn, Fe, Co or Ni. A hybrid's energy for a metal is a doubtful zero, as the program often warned there of an unstable state, and its search lowered Co and Ni by 0.1 to 0.3 eV an atom. Atoms keep their numbers in the clean stack. The near atoms' places count from the defect's centre, with z across the layers. Each is at its periodic image nearest that, so a bond may cross the cell's edge. An IAO charge is an atom's charge in our DFT code's intrinsic atomic orbitals. A distortion includes any shift of whole layers against each other, which so small a cell can exaggerate.", "the_site_in_the_clean_stack_in_HSE06": {"atoms": [{"atom": "Ga97", "bonds_angstrom": ["O 1.877", "O 1.920", "As 2.391", "As 2.434"], "bond_angles_degrees": [87.1, 96.6, 110.7, 113.8, 120.0, 123.3], "iao_charge": 0.63}], "distances_between_its_neighbours_angstrom": [2.62, 3.21, 3.56, 3.66, 3.8, 4.18]}, "band_edges_eV": {"HSE06": {"GaAs": {"valence": 0.0, "conduction": 1.25}, "amorphous Al₂O₃": {"valence": -2.76, "conduction": 2.68}}, "HISS": {"GaAs": {"valence": 0.0, "conduction": 1.62}, "amorphous Al₂O₃": {"valence": -3.26, "conduction": 3.25}}, "TASK": {"GaAs": {"valence": 0.0, "conduction": 1.56}, "amorphous Al₂O₃": {"valence": -2.34, "conduction": 3.78}}, "r²SCAN": {"GaAs": {"valence": 0.0, "conduction": 0.85}, "amorphous Al₂O₃": {"valence": -2.14, "conduction": 2.24}}, "G₀W₀ from HSE06, in the bulk crystal, on HSE06's scale, with no like correction to the defect's levels": {"known_error": "G₀W₀'s edges aren't shown to be better than the hybrids'. It has no vertex terms or vibrations, its gap of Si is 1.41 eV, or 26% over the 1.12 measured at room temperature, and a start from r²SCAN made seven crystals' gaps 6 to 15% narrower.", "GaAs": {"valence": -0.58, "conduction": 0.91}}}, "lowest held charges as the Fermi level rises through the gap of GaAs": {"HSE06": ["+1", "−1", "−2"], "HISS": ["+1", "−1", "−2", "−3"], "TASK": ["−1", "−2", "−3"], "r²SCAN": ["+1", "−1"]}, "charge_transition_levels": [{"charges": "+1/0", "eV": {"HSE06": 0.56, "HISS": 0.49, "TASK": -0.06, "r²SCAN": 0.37}, "against GaAs": {"in the gap": ["HSE06", "HISS", "r²SCAN"], "under the valence edge": ["TASK"]}, "in_HSE06": {"both_charges_can_be_the_lowest": false, "mass_weighted_distortion_angstrom_root_u": 20.4, "note": "The two charges differ in their bonds, so the distortion and any relaxation energy include that rebonding, which may have a barrier.", "from the edges of GaAs, eV": {"over_valence": 0.56, "under_conduction": 0.69}, "from the edges of amorphous Al₂O₃, eV": {"over_valence": 3.32, "under_conduction": 2.12}, "at the fixed atoms of charge +1": {"vertical_level_eV": 1.08, "relaxation_energy_eV": 0.52}, "eV in a cell of twice the area": 0.44}}, {"charges": "+1/−1", "eV": {"HSE06": 0.24, "HISS": 0.32, "TASK": -0.14, "r²SCAN": 0.01}, "against GaAs": {"in the gap": ["HSE06", "HISS", "r²SCAN"], "under the valence edge": ["TASK"]}, "in_HSE06": {"both_charges_can_be_the_lowest": true, "mass_weighted_distortion_angstrom_root_u": 20.0, "note": "The two charges differ in their bonds, so the distortion and any relaxation energy include that rebonding, which may have a barrier.", "from the edges of GaAs, eV": {"over_valence": 0.24, "under_conduction": 1.01}, "from the edges of amorphous Al₂O₃, eV": {"over_valence": 3.0, "under_conduction": 2.44}, "eV in a cell of twice the area": 0.18}}, {"charges": "0/−1", "eV": {"HSE06": -0.09, "HISS": 0.14, "TASK": -0.22, "r²SCAN": -0.35}, "against GaAs": {"under the valence edge": ["HSE06", "TASK", "r²SCAN"], "in the gap": ["HISS"]}, "in_HSE06": {"both_charges_can_be_the_lowest": false, "mass_weighted_distortion_angstrom_root_u": 5.2, "note": "The two charges differ in their bonds, so the distortion and any relaxation energy include that rebonding, which may have a barrier.", "from the edges of GaAs, eV": {"over_valence": -0.09, "under_conduction": 1.34}, "from the edges of amorphous Al₂O₃, eV": {"over_valence": 2.67, "under_conduction": 2.76}, "at the fixed atoms of charge 0": {"vertical_level_eV": 0.41, "relaxation_energy_eV": 0.49}, "eV in a cell of twice the area": -0.09}}, {"charges": "−1/−2", "eV": {"HSE06": 1.23, "HISS": 1.33, "TASK": 1.11, "r²SCAN": 0.93}, "against GaAs": {"in the gap": ["HSE06", "HISS", "TASK"], "over the conduction edge": ["r²SCAN"]}, "in_HSE06": {"both_charges_can_be_the_lowest": true, "mass_weighted_distortion_angstrom_root_u": 16.2, "note": "The two charges differ in their bonds, so the distortion and any relaxation energy include that rebonding, which may have a barrier.", "from the edges of GaAs, eV": {"over_valence": 1.23, "under_conduction": 0.02}, "from the edges of amorphous Al₂O₃, eV": {"over_valence": 3.99, "under_conduction": 1.45}, "at the fixed atoms of charge −2": {"vertical_level_eV": 0.21, "relaxation_energy_eV": 1.01}, "eV in a cell of twice the area": 1.24}}, {"charges": "−2/−3", "eV": {"HSE06": 1.28, "HISS": 1.53, "TASK": 1.19, "r²SCAN": 1.06}, "against GaAs": {"over the conduction edge": ["HSE06", "r²SCAN"], "in the gap": ["HISS", "TASK"]}, "in_HSE06": {"both_charges_can_be_the_lowest": true, "mass_weighted_distortion_angstrom_root_u": 4.3, "note": "The two charges differ in their bonds, so the distortion and any relaxation energy include that rebonding, which may have a barrier.", "from the edges of GaAs, eV": {"over_valence": 1.28, "under_conduction": -0.03}, "from the edges of amorphous Al₂O₃, eV": {"over_valence": 4.04, "under_conduction": 1.4}, "at the fixed atoms of charge −2": {"vertical_level_eV": 1.68, "relaxation_energy_eV": 0.4}, "at the fixed atoms of charge −3": {"vertical_level_eV": 0.9, "relaxation_energy_eV": 0.38}, "eV in a cell of twice the area": 1.21}}], "U = E(q+1) + E(q−1) − 2E(q), in eV, by q": {"0": {"HSE06": -0.65, "HISS": -0.35, "TASK": -0.17, "r²SCAN": -0.72}, "−1": {"HSE06": 1.31, "HISS": 1.18, "TASK": 1.34, "r²SCAN": 1.28}, "−2": {"HSE06": 0.05, "HISS": 0.21, "TASK": 0.08, "r²SCAN": 0.13}}, "charge_states": [{"charge": "+1", "formation_energy_eV": {"HSE06": 3.08, "HISS": 3.38, "r²SCAN": 3.32}, "in_HSE06": {"net_spin_moment_mu_B": 0, "atoms": [{"atom": "O109", "bonds_angstrom": {"Al172": 1.777, "As91": 1.83, "Al215": 2.171}, "bond_angles_degrees": [106.5, 117.7, 127.5], "iao_charge": -0.78, "iao_charge_in_the_clean_stack": -0.87}, {"atom": "O108", "bonds_angstrom": {"Al215": 1.732, "Ga98": 1.795}, "bond_angles_degrees": [152.7], "iao_charge": -0.89, "iao_charge_in_the_clean_stack": -0.79}, {"atom": "As91", "bonds_angstrom": {"O109": 1.83, "As94": 2.567, "Ga83": 2.663}, "bond_angles_degrees": [104.2, 104.9, 109.3], "iao_charge": 0.55, "iao_charge_in_the_clean_stack": -0.13}, {"atom": "As94", "bonds_angstrom": {"Ga86": 2.454, "Ga81": 2.476, "Ga102": 2.507, "As91": 2.567}, "bond_angles_degrees": [97.5, 98.9, 100.5, 103.4, 115.2, 141.8], "iao_charge": -0.06, "iao_charge_in_the_clean_stack": -0.14}, {"atom": "Ga82", "bonds_angstrom": {"As90": 2.437, "As73": 2.453, "As76": 2.498}, "bond_angles_degrees": [105.3, 113.7, 116.3], "iao_charge": 0.14, "iao_charge_in_the_clean_stack": 0.08}, {"atom": "Ga100", "bonds_angstrom": {"O112": 1.865, "O107": 1.904, "O222": 1.97, "O135": 2.028}, "bond_angles_degrees": [85.4, 86.8, 102.3, 103.4, 105.8, 163.7], "iao_charge": 1.06, "iao_charge_in_the_clean_stack": 0.82}], "distances_across_the_defect_angstrom": {"O109–As91": 1.83, "As91–As94": 2.57, "O109–O108": 2.74, "O108–As91": 3.05, "O109–As94": 3.5, "O108–As94": 3.89}, "new_bonds_angstrom": {"As91–As94": 2.57, "As91–O109": 1.83, "Ga100–O135": 2.03}, "broken_bonds_angstrom": {"Ga82–As91": 2.98, "As91–Ga100": 4.21}, "largest_move_of_a_host_atom_angstrom": {"within 5 Å": 1.55, "beyond": 0.35}, "localised_orbitals": [{"eV": 1.01, "spin": "both", "filling": 0.0, "share_on_the_near_atoms": 0.67, "largest_shares": {"As91": 0.15, "As94": 0.14, "Ga82": 0.13, "Ga102": 0.07}}], "included_correction_for_periodic_images_eV": 0.04, "near_atoms_angstrom": {"As91": [0.11, -0.79, -0.77], "O109": [-0.16, -1.22, 0.99], "O108": [1.28, 1.09, 1.34], "As94": [-1.64, 1.03, -1.24], "Al215": [1.05, -0.2, 2.48], "Al172": [-0.54, -2.82, 1.67], "Ga98": [2.15, 2.53, 0.71], "Ga82": [2.49, 0.11, -2.32], "O222": [2.15, -1.67, 2.34], "O206": [-0.64, -0.27, 3.54], "Ga83": [-0.61, -2.84, -2.3], "Ga81": [-0.37, 2.73, -2.51], "O107": [0.62, -3.91, 0.88], "Ga102": [-3.26, 2.55, -0.08], "Ga86": [-3.28, -0.25, -2.54], "As73": [1.04, 1.3, -3.9], "As90": [3.88, 1.49, -0.87], "O116": [-2.19, -3.45, 1.83], "Ga100": [2.33, -3.48, 1.59], "As76": [3.78, -1.52, -3.71], "O112": [4.16, -3.23, 1.82], "O135": [1.86, -4.68, 3.15]}}, "change of HSE06's formation energy in a cell of twice the area, eV": 0.24, "higher_forms_without_the_electronic_search": {"r²SCAN": [{"eV_higher": 0.74, "net_spin_moment_mu_B": 0, "new_bonds_angstrom": {"Ga86–Ga102": 2.68, "As91–As94": 2.43, "As94–O108": 1.85, "As94–O109": 1.81}, "broken_bonds_angstrom": {"Ga81–As94": 4.18, "Ga86–As94": 3.81, "As94–Ga102": 3.98}}, {"eV_higher": 0.88, "net_spin_moment_mu_B": 0, "new_bonds_angstrom": {"Ga82–Ga83": 2.75, "As91–As94": 2.59, "As91–O108": 1.81, "As91–O109": 1.81, "Ga100–O135": 2.09}, "broken_bonds_angstrom": {"Ga82–As90": 3.15, "Ga82–As91": 3.06, "Ga83–As91": 3.78, "As91–Ga100": 4.37}}, {"eV_higher": 1.01, "net_spin_moment_mu_B": 0, "new_bonds_angstrom": {"As91–O108": 1.86, "As91–O109": 1.87}, "broken_bonds_angstrom": {"Ga82–As91": 2.85, "Ga83–As91": 4.3}}]}}, {"charge": "0", "formation_energy_eV": {"HSE06": 3.64, "HISS": 3.87, "r²SCAN": 3.68}, "in_HSE06": {"net_spin_moment_mu_B": 1, "atoms": [{"atom": "O109", "bonds_angstrom": {"Al172": 1.797, "As91": 1.8}, "bond_angles_degrees": [112.4], "iao_charge": -0.83, "iao_charge_in_the_clean_stack": -0.87}, {"atom": "O108", "bonds_angstrom": {"Al215": 1.71, "Ga98": 1.789}, "bond_angles_degrees": [145.7], "iao_charge": -0.87, "iao_charge_in_the_clean_stack": -0.79}, {"atom": "As91", "bonds_angstrom": {"O109": 1.8, "Ga83": 2.492, "Ga100": 2.532, "Ga82": 2.572}, "bond_angles_degrees": [97.8, 99.1, 105.7, 108.0, 113.5, 130.4], "iao_charge": 0.49, "iao_charge_in_the_clean_stack": -0.13}, {"atom": "As94", "bonds_angstrom": {"Ga102": 2.402, "Ga86": 2.437, "Ga81": 2.446}, "bond_angles_degrees": [102.4, 110.1, 116.0], "iao_charge": 0.01, "iao_charge_in_the_clean_stack": -0.14}, {"atom": "Ga100", "bonds_angstrom": {"O112": 1.855, "O107": 1.953, "As92": 2.393, "As91": 2.532}, "bond_angles_degrees": [81.2, 99.4, 107.5, 116.7, 121.9, 132.0], "iao_charge": 0.67, "iao_charge_in_the_clean_stack": 0.82}, {"atom": "O222", "bonds_angstrom": {"Al215": 1.769, "Al201": 1.791, "Al172": 2.174}, "bond_angles_degrees": [101.6, 123.0, 135.3], "iao_charge": -0.9, "iao_charge_in_the_clean_stack": -0.87}, {"atom": "Al215", "bonds_angstrom": {"O108": 1.71, "O222": 1.769, "O134": 1.822, "O206": 1.895}, "bond_angles_degrees": [87.5, 104.7, 106.2, 110.2, 117.5, 125.5], "iao_charge": 1.34, "iao_charge_in_the_clean_stack": 1.33}, {"atom": "Al181", "bonds_angstrom": {"O255": 1.757, "O233": 1.798, "O110": 1.887, "O242": 1.897}, "bond_angles_degrees": [85.8, 92.4, 101.9, 107.6, 119.5, 145.7], "iao_charge": 1.36, "iao_charge_in_the_clean_stack": 1.32}], "distances_across_the_defect_angstrom": {"O109–As91": 1.8, "O109–O108": 3.04, "O108–As91": 3.55, "O109–As94": 3.68, "O108–As94": 3.88, "As91–As94": 4.25}, "new_bonds_angstrom": {"As91–O109": 1.8, "Al147–O211": 2.08, "Al172–O222": 2.17}, "broken_bonds_angstrom": {"Ga100–O222": 2.9, "O109–Al215": 2.81, "Al181–O211": 2.74, "Al192–O255": 2.61, "Al201–O251": 2.67}, "largest_move_of_a_host_atom_angstrom": {"within 5 Å": 1.1, "beyond": 0.46}, "hirshfeld_spins": {"As94": 0.58}, "hyperfine_couplings_MHz": [{"atom": "As94", "isotope": "As-75", "isotropic": 163.2, "principal_values": [-39.3, -37.5, 566.3]}, {"atom": "Ga102", "isotope": "Ga-69", "isotropic": -137.0, "principal_values": [-144.9, -144.5, -121.6]}, {"atom": "As77", "isotope": "As-75", "isotropic": 27.3, "principal_values": [4.0, 5.3, 72.6]}, {"atom": "Ga81", "isotope": "Ga-69", "isotropic": -60.0, "principal_values": [-66.8, -64.0, -49.1]}], "localised_orbitals": [{"eV": 0.33, "spin": "down", "filling": 0.0, "share_on_the_near_atoms": 0.61, "largest_shares": {"As94": 0.48}}], "included_correction_for_periodic_images_eV": -0.02, "near_atoms_angstrom": {"O109": [-0.13, -1.49, 0.47], "O108": [1.17, 1.13, 1.3], "As91": [1.11, -1.73, -0.81], "As94": [-1.8, 1.35, -1.18], "Al215": [0.93, 0.03, 2.59], "Al172": [-0.05, -2.75, 1.75], "Ga82": [2.39, -0.01, -2.23], "O222": [1.64, -1.58, 2.44], "Ga98": [2.13, 2.52, 0.7], "O206": [-0.71, -0.26, 3.49], "Ga81": [-0.33, 2.8, -2.49], "Ga83": [-0.31, -3.0, -2.42], "Ga86": [-3.17, -0.21, -2.46], "As73": [1.07, 1.31, -3.85], "As90": [3.84, 1.49, -0.92], "O116": [-1.92, -3.35, 1.78], "O107": [0.88, -4.08, 0.96], "Ga100": [2.61, -3.38, 0.38], "Ga102": [-3.45, 2.67, -0.04], "O134": [1.57, 0.73, 4.14], "Al201": [3.35, -1.93, 2.86], "O110": [2.57, 3.66, 2.15], "O112": [3.9, -3.16, 1.7], "O233": [4.12, 1.82, 3.69], "As92": [3.93, -4.48, -1.28], "Al181": [4.15, 3.54, 3.18], "O255": [3.28, 4.48, 4.38], "O242": [-5.29, 3.58, 3.15]}}, "change of HSE06's formation energy in a cell of twice the area, eV": 0.13, "higher_forms_without_the_electronic_search": {"HSE06": [{"eV_higher": 0.09, "net_spin_moment_mu_B": 1, "new_bonds_angstrom": {"As91–O109": 1.87, "Ga100–O135": 2.09}, "broken_bonds_angstrom": {"As91–Ga100": 4.14}}], "r²SCAN": [{"eV_higher": 0.32, "net_spin_moment_mu_B": 1, "new_bonds_angstrom": {"As91–As92": 2.58, "Ga100–O135": 2.03, "Al137–O227": 2.02, "Al147–O211": 2.05}, "broken_bonds_angstrom": {"As92–Ga100": 3.62, "O135–Al192": 2.7, "Al137–O211": 2.5, "Al141–O196": 2.35, "O208–Al240": 2.59, "Al247–O251": 2.8}}, {"eV_higher": 0.79, "net_spin_moment_mu_B": 1, "new_bonds_angstrom": {"Ga86–Ga102": 2.67, "As91–As94": 2.44, "As94–O108": 1.85, "As94–O109": 1.83}, "broken_bonds_angstrom": {"Ga81–As94": 3.71, "Ga86–As94": 3.76, "As94–Ga102": 3.91}}]}}, {"charge": "−1", "formation_energy_eV": {"HSE06": 3.55, "HISS": 4.02, "r²SCAN": 3.33}, "in_HSE06": {"net_spin_moment_mu_B": 0, "atoms": [{"atom": "O109", "bonds_angstrom": {"Al172": 1.779, "As91": 1.801}, "bond_angles_degrees": [113.4], "iao_charge": -0.82, "iao_charge_in_the_clean_stack": -0.87}, {"atom": "O108", "bonds_angstrom": {"Al215": 1.704, "Ga98": 1.785}, "bond_angles_degrees": [149.1], "iao_charge": -0.87, "iao_charge_in_the_clean_stack": -0.79}, {"atom": "As91", "bonds_angstrom": {"O109": 1.801, "Ga83": 2.502, "Ga100": 2.528, "Ga82": 2.573}, "bond_angles_degrees": [97.9, 98.4, 104.9, 108.8, 114.7, 130.0], "iao_charge": 0.5, "iao_charge_in_the_clean_stack": -0.13}, {"atom": "As94", "bonds_angstrom": {"Ga102": 2.393, "Ga86": 2.421, "Ga81": 2.427}, "bond_angles_degrees": [93.4, 98.7, 102.7], "iao_charge": -0.17, "iao_charge_in_the_clean_stack": -0.14}, {"atom": "Ga100", "bonds_angstrom": {"O112": 1.875, "O107": 1.962, "As92": 2.394, "As91": 2.528}, "bond_angles_degrees": [81.1, 98.7, 107.1, 118.7, 120.6, 132.3], "iao_charge": 0.67, "iao_charge_in_the_clean_stack": 0.82}, {"atom": "O222", "bonds_angstrom": {"Al215": 1.75, "Al201": 1.766}, "bond_angles_degrees": [125.4], "iao_charge": -0.92, "iao_charge_in_the_clean_stack": -0.87}, {"atom": "Al215", "bonds_angstrom": {"O108": 1.704, "O222": 1.75, "O134": 1.838, "O206": 1.908}, "bond_angles_degrees": [86.5, 105.3, 107.2, 108.9, 117.9, 124.8], "iao_charge": 1.33, "iao_charge_in_the_clean_stack": 1.33}, {"atom": "Al181", "bonds_angstrom": {"O255": 1.762, "O233": 1.807, "O110": 1.884, "O242": 1.903}, "bond_angles_degrees": [85.9, 91.7, 101.8, 106.7, 119.4, 146.7], "iao_charge": 1.35, "iao_charge_in_the_clean_stack": 1.32}], "distances_across_the_defect_angstrom": {"O109–As91": 1.8, "O109–O108": 3.07, "O109–As94": 3.34, "O108–As91": 3.57, "O108–As94": 3.59, "As91–As94": 3.96}, "new_bonds_angstrom": {"As91–O109": 1.8, "Al147–O211": 2.06}, "broken_bonds_angstrom": {"Ga100–O222": 2.89, "O109–Al215": 2.79, "Al181–O211": 2.71, "Al192–O255": 2.62, "Al201–O251": 2.61}, "largest_move_of_a_host_atom_angstrom": {"within 5 Å": 1.08, "beyond": 0.44}, "included_correction_for_periodic_images_eV": 0.04, "near_atoms_angstrom": {"O109": [-0.1, -1.52, 0.51], "O108": [1.22, 1.13, 1.33], "As94": [-1.6, 1.12, -0.89], "As91": [1.13, -1.75, -0.79], "Al215": [0.97, 0.01, 2.59], "Ga82": [2.38, -0.01, -2.21], "Al172": [-0.12, -2.83, 1.71], "Ga98": [2.13, 2.52, 0.68], "O222": [1.74, -1.56, 2.46], "O206": [-0.69, -0.25, 3.5], "Ga81": [-0.49, 2.67, -2.39], "Ga83": [-0.32, -2.99, -2.41], "Ga86": [-3.09, -0.08, -2.37], "As73": [1.03, 1.31, -3.81], "Ga102": [-3.34, 2.57, -0.09], "As90": [3.85, 1.48, -0.92], "O116": [-1.94, -3.39, 1.77], "Ga100": [2.62, -3.4, 0.41], "O107": [0.87, -4.12, 0.95], "O134": [1.59, 0.72, 4.16], "Al201": [3.42, -1.91, 2.84], "O110": [2.57, 3.68, 2.14], "O112": [3.95, -3.19, 1.71], "O233": [4.13, 1.83, 3.68], "As92": [3.92, -4.51, -1.26], "Al181": [4.15, 3.56, 3.15], "O255": [3.29, 4.47, 4.38], "O242": [-5.28, 3.59, 3.13]}}, "change of HSE06's formation energy in a cell of twice the area, eV": 0.12, "higher_forms_without_the_electronic_search": {"HSE06": [{"eV_higher": 0.1, "net_spin_moment_mu_B": 0, "new_bonds_angstrom": {"As91–O109": 1.81, "Al172–O222": 1.84}, "broken_bonds_angstrom": {"Ga100–O222": 3.1, "O109–Al215": 2.72, "O116–Al172": 2.91}}], "r²SCAN": [{"eV_higher": 0.1, "net_spin_moment_mu_B": 0, "new_bonds_angstrom": {"As91–O109": 1.82, "Al172–O222": 1.85}, "broken_bonds_angstrom": {"Ga100–O222": 3.09, "O109–Al215": 2.73, "O116–Al172": 2.87}}, {"eV_higher": 0.33, "net_spin_moment_mu_B": 0, "new_bonds_angstrom": {"As91–As92": 2.58}, "broken_bonds_angstrom": {"As92–Ga100": 3.35}}, {"eV_higher": 0.95, "net_spin_moment_mu_B": 0, "new_bonds_angstrom": {"As91–O109": 1.94, "Ga100–O135": 2.2}, "broken_bonds_angstrom": {"As91–Ga100": 4.08}}]}}, {"charge": "−2", "formation_energy_eV": {"HSE06": 4.78, "HISS": 5.34, "r²SCAN": 4.26}, "in_HSE06": {"net_spin_moment_mu_B": 1, "atoms": [{"atom": "O109", "bonds_angstrom": {"Al172": 1.69, "Al215": 1.752}, "bond_angles_degrees": [122.7], "iao_charge": -0.96, "iao_charge_in_the_clean_stack": -0.87}, {"atom": "O108", "bonds_angstrom": {"Al215": 1.713, "Ga98": 1.77}, "bond_angles_degrees": [156.4], "iao_charge": -0.88, "iao_charge_in_the_clean_stack": -0.79}, {"atom": "As91", "bonds_angstrom": {"Ga82": 2.427, "Ga83": 2.448, "Ga100": 2.604}, "bond_angles_degrees": [112.2, 112.9, 120.7], "iao_charge": 0.02, "iao_charge_in_the_clean_stack": -0.13}, {"atom": "As94", "bonds_angstrom": {"Ga102": 2.403, "Ga86": 2.426, "Ga81": 2.43}, "bond_angles_degrees": [93.9, 97.8, 104.8], "iao_charge": -0.14, "iao_charge_in_the_clean_stack": -0.14}, {"atom": "O206", "bonds_angstrom": {"Al170": 1.723, "Al159": 1.731, "Al226": 2.116}, "bond_angles_degrees": [83.6, 108.9, 145.2], "iao_charge": -0.91, "iao_charge_in_the_clean_stack": -0.9}, {"atom": "Al215", "bonds_angstrom": {"O108": 1.713, "O109": 1.752, "O222": 1.792, "O134": 1.949}, "bond_angles_degrees": [96.5, 100.2, 100.6, 112.2, 119.2, 129.0], "iao_charge": 1.33, "iao_charge_in_the_clean_stack": 1.33}], "distances_across_the_defect_angstrom": {"O109–O108": 2.88, "O109–As91": 3.17, "O108–As91": 3.49, "O108–As94": 3.64, "O109–As94": 3.66, "As91–As94": 3.94}, "new_bonds_angstrom": {"O206–Al226": 2.12}, "broken_bonds_angstrom": {"O206–Al215": 2.8}, "largest_move_of_a_host_atom_angstrom": {"within 5 Å": 0.62, "beyond": 0.25}, "hirshfeld_spins": {"As91": 0.62}, "hyperfine_couplings_MHz": [{"atom": "As91", "isotope": "As-75", "isotropic": 153.4, "principal_values": [-69.8, -69.0, 598.9]}, {"atom": "As92", "isotope": "As-75", "isotropic": 105.7, "principal_values": [83.0, 86.1, 148.1]}, {"atom": "As94", "isotope": "As-75", "isotropic": 117.2, "principal_values": [107.2, 108.1, 136.2]}, {"atom": "As76", "isotope": "As-75", "isotropic": 42.1, "principal_values": [30.4, 31.6, 64.3]}], "localised_orbitals": [{"eV": -2.12, "spin": "up", "filling": 1.0, "share_on_the_near_atoms": 0.35, "largest_shares": {"O109": 0.18, "O222": 0.04}}, {"eV": -0.17, "spin": "down", "filling": 1.0, "share_on_the_near_atoms": 0.4, "largest_shares": {"As94": 0.17, "As91": 0.07, "As89": 0.04, "As90": 0.04}}, {"eV": 0.29, "spin": "up", "filling": 1.0, "share_on_the_near_atoms": 0.5, "largest_shares": {"As91": 0.27, "As94": 0.11, "As92": 0.08, "As93": 0.05}}, {"eV": 1.7, "spin": "down", "filling": 0.0, "share_on_the_near_atoms": 0.67, "largest_shares": {"As91": 0.48}}], "included_correction_for_periodic_images_eV": 0.22, "near_atoms_angstrom": {"O109": [-0.17, -1.1, 1.63], "As94": [-1.46, 1.17, -0.94], "O108": [1.56, 1.14, 1.09], "As91": [1.36, -1.57, -1.11], "Al215": [1.27, -0.21, 2.1], "Al172": [-0.34, -2.76, 1.89], "O222": [2.39, -1.6, 2.05], "Ga98": [2.34, 2.64, 0.57], "Ga82": [2.63, 0.02, -2.43], "Ga81": [-0.33, 2.75, -2.4], "Ga83": [-0.21, -2.88, -2.44], "Ga86": [-2.97, -0.05, -2.4], "Ga100": [2.53, -3.0, 0.73], "O107": [0.76, -3.86, 0.99], "Ga102": [-3.18, 2.65, -0.13], "O206": [-0.66, -0.05, 4.12], "O134": [1.72, 0.54, 3.84], "As73": [1.17, 1.39, -3.87], "As90": [4.02, 1.51, -1.04], "O116": [-2.05, -3.46, 1.91], "Al226": [0.53, 1.64, 4.54], "Al159": [-1.07, -1.66, 4.62], "Al170": [-1.96, 1.0, 4.52]}}, "change of HSE06's formation energy in a cell of twice the area, eV": 0.14, "higher_forms_without_the_electronic_search": {"r²SCAN": [{"eV_higher": 0.36, "net_spin_moment_mu_B": 1, "new_bonds_angstrom": {"Al172–O222": 1.84}, "broken_bonds_angstrom": {"Ga100–O222": 2.93, "O116–Al172": 2.89}}]}}, {"charge": "−3", "formation_energy_eV": {"HSE06": 6.06, "HISS": 6.88, "r²SCAN": 5.32}, "in_HSE06": {"net_spin_moment_mu_B": 0, "atoms": [{"atom": "O109", "bonds_angstrom": {"Al172": 1.692, "Al215": 1.747}, "bond_angles_degrees": [122.9], "iao_charge": -0.96, "iao_charge_in_the_clean_stack": -0.87}, {"atom": "O108", "bonds_angstrom": {"Al215": 1.709, "Ga98": 1.768}, "bond_angles_degrees": [157.7], "iao_charge": -0.88, "iao_charge_in_the_clean_stack": -0.79}, {"atom": "As91", "bonds_angstrom": {"Ga82": 2.385, "Ga83": 2.401, "Ga100": 2.521}, "bond_angles_degrees": [105.6, 107.6, 111.5], "iao_charge": -0.18, "iao_charge_in_the_clean_stack": -0.13}, {"atom": "As94", "bonds_angstrom": {"Ga102": 2.392, "Ga86": 2.427, "Ga81": 2.431}, "bond_angles_degrees": [94.8, 98.4, 104.1], "iao_charge": -0.14, "iao_charge_in_the_clean_stack": -0.14}, {"atom": "Al149", "bonds_angstrom": {"O255": 1.731, "O182": 1.761, "O158": 1.803, "O160": 1.877}, "bond_angles_degrees": [85.0, 95.9, 100.0, 103.7, 120.3, 151.7], "iao_charge": 1.33, "iao_charge_in_the_clean_stack": 1.32}, {"atom": "O241", "bonds_angstrom": {"Al142": 1.811, "Al224": 1.853, "Al150": 1.864}, "bond_angles_degrees": [105.5, 115.5, 121.8], "iao_charge": -0.88, "iao_charge_in_the_clean_stack": -0.86}, {"atom": "O206", "bonds_angstrom": {"Al170": 1.724, "Al159": 1.727, "Al226": 2.039}, "bond_angles_degrees": [85.4, 110.6, 151.1], "iao_charge": -0.91, "iao_charge_in_the_clean_stack": -0.9}, {"atom": "Al215", "bonds_angstrom": {"O108": 1.709, "O109": 1.747, "O222": 1.789, "O134": 1.948}, "bond_angles_degrees": [98.0, 99.8, 101.0, 116.2, 119.3, 122.9], "iao_charge": 1.32, "iao_charge_in_the_clean_stack": 1.33}], "distances_across_the_defect_angstrom": {"O109–O108": 2.94, "O109–As91": 3.16, "O108–As91": 3.34, "O108–As94": 3.64, "As91–As94": 3.68, "O109–As94": 3.74}, "new_bonds_angstrom": {"O206–Al226": 2.04}, "broken_bonds_angstrom": {"Al149–O241": 2.46, "O206–Al215": 2.86}, "largest_move_of_a_host_atom_angstrom": {"within 5 Å": 0.6, "beyond": 0.25}, "localised_orbitals": [{"eV": -1.84, "spin": "both", "filling": 1.0, "share_on_the_near_atoms": 0.36, "largest_shares": {"O109": 0.2, "O222": 0.05, "O112": 0.04}}, {"eV": -1.61, "spin": "both", "filling": 1.0, "share_on_the_near_atoms": 0.43, "largest_shares": {"O108": 0.17, "O109": 0.12, "As73": 0.03}}, {"eV": 0.01, "spin": "both", "filling": 1.0, "share_on_the_near_atoms": 0.52, "largest_shares": {"As91": 0.14, "As94": 0.13, "O109": 0.04, "Ga82": 0.03}}, {"eV": 0.99, "spin": "both", "filling": 1.0, "share_on_the_near_atoms": 0.65, "largest_shares": {"As91": 0.37, "As94": 0.09, "As92": 0.08}}], "included_correction_for_periodic_images_eV": 0.45, "near_atoms_angstrom": {"As91": [1.16, -1.38, -1.0], "As94": [-1.48, 1.18, -0.91], "O109": [-0.23, -1.06, 1.82], "O108": [1.54, 1.17, 1.12], "Al215": [1.26, -0.19, 2.11], "Al172": [-0.35, -2.74, 1.91], "O222": [2.37, -1.59, 2.02], "Ga82": [2.61, -0.11, -2.4], "Ga98": [2.35, 2.64, 0.55], "Ga81": [-0.32, 2.72, -2.39], "Ga83": [-0.09, -2.86, -2.41], "Ga86": [-2.94, -0.07, -2.38], "Ga100": [2.47, -2.88, 0.56], "O107": [0.74, -3.83, 0.99], "Ga102": [-3.19, 2.66, -0.14], "O134": [1.73, 0.55, 3.85], "As73": [1.19, 1.35, -3.85], "O206": [-0.63, -0.01, 4.25], "As90": [4.01, 1.48, -1.06], "O116": [-2.05, -3.45, 1.91], "Al226": [0.53, 1.64, 4.56], "Al159": [-1.05, -1.65, 4.6], "Al170": [-1.97, 1.04, 4.55], "O160": [1.82, 2.4, 5.77], "O255": [2.86, 4.39, 4.31], "Al150": [3.29, -4.8, 4.03], "Al149": [2.67, 4.06, 6.0], "Al142": [2.43, -3.64, 6.78], "O241": [3.35, -4.92, 5.89], "O158": [1.74, 4.15, 7.54], "O182": [4.31, 4.14, 6.63], "Al224": [5.1, -5.33, 6.31]}}, "change of HSE06's formation energy in a cell of twice the area, eV": 0.06, "higher_forms_without_the_electronic_search": {"HSE06": [{"eV_higher": 0.04, "net_spin_moment_mu_B": 0, "new_bonds_angstrom": {"As91–Al215": 2.55}, "broken_bonds_angstrom": {"O134–Al215": 3.53, "O160–Al217": 2.69, "O206–Al215": 3.29}}], "r²SCAN": [{"eV_higher": 0.09, "net_spin_moment_mu_B": 0, "new_bonds_angstrom": {"As91–Al215": 2.56}, "broken_bonds_angstrom": {"O134–Al215": 3.53, "O160–Al217": 2.69, "O206–Al215": 3.25}}, {"eV_higher": 0.33, "net_spin_moment_mu_B": 0, "new_bonds_angstrom": {"Al172–O222": 1.86, "O206–Al226": 2.03}, "broken_bonds_angstrom": {"Ga100–O222": 2.63, "O116–Al172": 2.87, "O206–Al215": 2.83}}, {"eV_higher": 0.71, "net_spin_moment_mu_B": 0, "new_bonds_angstrom": {"Ga82–O108": 2.04, "O206–Al226": 2.01}, "broken_bonds_angstrom": {"As76–Ga82": 3.62, "Al149–O241": 2.46, "O206–Al215": 2.93}}]}}], "to_add_to_HSE06's_formation_energies_eV": {"with Ga from GaAs that is in equilibrium with the element As": -0.93}, "charges_tried_and_not_held": {"r²SCAN": {"+4": "a hole lay in the stack's own filled states, wholly or in part", "+3": "a hole lay in the stack's own filled states, wholly or in part", "+2": "a hole lay in the stack's own filled states, wholly or in part"}}, "agreement_of_the_functionals": {"formation_energies_of_one_sign": "5 of 5"}, "run_times": ["r²SCAN relaxation in our DFT code, 58 runs (256 to 257 atoms): 99 to 4,834 s each on 16 vCPUs (AMD EPYC, AMD EPYC 9755, Intel Xeon, Intel Xeon 6975P-C).", "search of the defect's forms with the learned potential PET-MAD, 2 runs (256 atoms): 339 to 348 s each on 16 vCPUs (AMD EPYC, Intel Xeon).", "r²SCAN single point with a search for lower states in our DFT code, 6 runs (256 to 257 atoms): 109 to 307 s each on 32 vCPUs (AMD EPYC, AMD EPYC 9755).", "r²SCAN rough single points on the proposed forms in our DFT code, 9 runs (256 atoms): 53 to 257 s each on 16 vCPUs (AMD EPYC, Intel Xeon).", "relaxations with a learned potential, and not DFT, 10 runs (256 atoms): 5 to 19 s each on one shared H100.", "HSE06 relaxation in our DFT code, 2 runs (257 to 514 atoms): 25 to 57 s each on one H200.", "HSE06 single point with a search for lower states in our DFT code (257 atoms): 46 s on one H200.", "HSE06 relaxation in our DFT code, 14 runs (256 to 513 atoms): 19 to 133 s each on one H100.", "HSE06 single point with a search for lower states in our DFT code, 10 runs (256 atoms): 48 to 59 s each on one H100.", "HISS single point with a search for lower states in our DFT code, 5 runs (256 atoms): 66 to 74 s each on one H100.", "HISS single point with a search for lower states in our DFT code (257 atoms): 120 s on one H200.", "TASK single point with a search for lower states in our DFT code, 5 runs (256 atoms): 15 to 24 s each on one H100.", "TASK single point with a search for lower states in our DFT code (257 atoms): 106 s on 32 vCPUs (AMD EPYC).", "r²SCAN relaxation in our DFT code (257 atoms): 16 s on one H100."]}